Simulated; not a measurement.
{"formula": "FePd3Au", "space_group": "C2/c", "property": "electric field gradients and quadrupole couplings", "method": {"name": "r²SCAN", "program": "our DFT code", "known_error": "These runs use our DFT code's usual PAW data, as the ground state did."}, "notes": ["The gradients are for atoms at rest. Vzz is the tensor's principal value of largest size. A coupling is the size of eQVzz/h, for the isotope's tabulated quadrupole moment Q (Stone, IAEA, INDC(NDS)-0833, 2021). A site's number counts its element's sites in the structure's order.", "Spin–orbit coupling is left out, which can move the gradients at and beside Au. In our tests it moved some heavy elements' by next to nothing, and Bi's in Bi₂Se₃ by over half.", "The gradients are those of the magnetic state, whose order, uneven filling of the orbitals or slight distortion can give a site a gradient or an asymmetry that the structure's symmetry forbids. Where it makes a site's atoms differ, the largest is given. An NQR line leaves out the hyperfine field of that order, which would split it.", "The remaining notes are on the crystal's structure and ground state.", "r²SCAN puts the magnetic metals Cr, Fe and Co too low in energy beside many of their compounds, so one that has been made can seem unstable, most of all where that element is among its competing phases.", "r²SCAN can give a metal moments that are too large, or that the real one lacks, and can choose the wrong order."], "caution": "Some of these results are doubtful; see the notes after them.", "structure": {"cell": {"a": 4.776, "b": 13.852, "c": 4.777, "beta": 108.14}, "sites": [["Fe", "4e", 0, 0.1466, 0.25], ["Pd", "4e", 0, 0.5525, 0.25], ["Pd", "4e", 0, 0.7504, 0.25], ["Pd", "4e", 0, 0.9503, 0.25], ["Au", "4e", 0, 0.3485, 0.25]], "relaxed_in": "r²SCAN", "starting_structure": "a calculated one from the Alexandria database"}, "values": {"sites": {"Fe": {"Vzz_1e21_V_per_m2": -2.0, "asymmetry": 0.82}, "Pd1": {"Vzz_1e21_V_per_m2": 3.03, "asymmetry": 0.09, "isotope": "105Pd", "quadrupole_coupling_size_MHz": 48.4, "highest_NQR_line_MHz": 14.5}, "Pd2": {"Vzz_1e21_V_per_m2": 2.96, "asymmetry": 0.0, "isotope": "105Pd", "quadrupole_coupling_size_MHz": 47.2, "highest_NQR_line_MHz": 14.2}, "Pd3": {"Vzz_1e21_V_per_m2": -2.66, "asymmetry": 0.17, "isotope": "105Pd", "quadrupole_coupling_size_MHz": 42.5, "highest_NQR_line_MHz": 12.7}, "Au": {"Vzz_1e21_V_per_m2": -9.28, "asymmetry": 0.48, "Vzz_axis": "at 46° to its shortest bond (to Pd)", "isotope": "197Au", "quadrupole_coupling_size_MHz": 123, "highest_NQR_line_MHz": 63.7}}}, "ground_state": {"method": "r²SCAN", "program": "our DFT code", "energy_above_hull_meV_per_atom": 31, "magnetic_order": "ferromagnetic"}, "notes_on_the_results": {"notes": ["By Löwdin's projections in our DFT code, Au's d orbitals hold 9.70 electrons, and dxy + dx²−y² − (dxz + dyz)/2 − dz² is −0.01, with z along the axis of Vzz. These counts move charge from anions to cations, so they compare only between sites with like neighbours, and to about 0.03 electron. A positive imbalance makes Vzz more positive, but uneven p orbitals, which aren't counted, often outweigh it.", "The gradient at Pd1, Pd2 and Pd3 is what is left of large parts that cancel. In our repeats of gradients over 0.3 × 10²¹ V/m² that passed our other checks, our DFT code's and VASP's sizes differed by over a quarter at 3 of 36 sites of Pd.", "The gradient at Au is less sure than the known error says. Those of linear gold(I) were 11 to 38% too small, and those of square-planar gold(III) up to 1.9 mm/s off, most of all where the measured one is near zero.", "At Fe, Pd1, Pd2 and Pd3, a coarser mesh of k-points may change the gradient by up to a quarter, or by 0.04 × 10²¹ V/m² where it is small.", "Where the asymmetry is near 1, Vzz's sign and axis say little."]}, "run_times": {"this_property": ["Our DFT code, r²SCAN single point with electric field gradients (10 atoms, 2,700 k-points, spin-polarised): 7.4 min on 16 vCPUs (Intel Xeon).", "Our DFT code, r²SCAN single point with electric field gradients on a coarser k-mesh as a check (10 atoms, 1,512 k-points, spin-polarised): 3.9 min on 16 vCPUs (Intel Xeon).", "Our DFT code, r²SCAN single point (10 atoms, 675 k-points, spin-polarised): 91 s on 16 vCPUs (AMD EPYC).", "Together these used 3.4 vCPU-hours."]}}